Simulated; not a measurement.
{"material": "amorphous Hf₂P₂O₉ on GaN", "family": "amorphous insulators on GaN and silicon carbide", "design": {"channel": "GaN", "host": "P", "guest": "Hf", "share": 0.5, "nitrogen": 0}, "what": "one periodic stack of amorphous Hf₂P₂O₉ and GaN(0001), with two interfaces", "formula": "Ga120Hf16H18N120O81P16", "method": "Quenched from the melt with the learned potential PET-MAD, and partly relaxed in r²SCAN with the channel's inner planes held. The barriers use this stack's line-up, HSE06 edges for the channel, and dielectric-dependent PBE0 edges for the vibrating glass. The channel is two mirrored halves, whose backs are capped with hydrogen and face each other across a gap.", "check_against_measurements": {"summary": "Barriers for holes were compared with 18 photoemission values from three groups, mostly of simple oxides on GaN. A change of insulator within one group's values was 0.63 eV off, against 1.03 eV for predicting no change, but among the metal oxides alone it was hardly better than predicting no change. Barriers for electrons failed the same check (1.6 eV off, no better than no change), and oxynitrides, the interface's own dipole and the other properties are unchecked.", "properties": {"barrier for holes": {"bar": "missed, with an error in a change of 0.63 eV, where 0.5 was allowed and predicting no change gives 1.03", "least_change_taken_as_resolved": "0.65 eV"}}, "failed": {"barrier for electrons": "an error in a change of 1.63 eV, against a bar of 0.50 and 1.60 for predicting no change"}}, "known_limit": "Against 12 measured cases on GaN and SiC, ten of this method's conduction edges were within about 0.8 eV, as often high as low. MgO's was about 3 eV too low, and that of an oxide of Al and Ti 1.5 eV too high. So a change in the barrier for electrons between insulators was no better than predicting none.", "caveats": ["By our own rule, a cell is partly crystallised if its cations' strongest Bragg peak is over half a perfect crystal's. Glassy ones have 0.15 to 0.4 of it, and some lie between.", "The hybrid's gaps of these glasses can miss those of real films by about 2 eV either way. Silica's is 9.9 eV against a measured 8.9 (Afanas'ev and Stesmans, 2000), and MgO's barriers on GaN are 2.3 eV for holes and 0.1 for electrons, against a measured 1.2 and 2.8 (Supardan and colleagues, 2019)."], "against_photoemission": "This very pair wasn't compared. In the check's HfO₂ on GaN, the barrier for holes is 0.31 eV above the median of 2 series of measurements (whose values span 1.3 eV). This design may miss by another amount.", "quench_ps": 13.8, "partly_crystallised": false, "strongest_bragg_peak_of_the_cations": 0.219, "barriers_ev": {"electrons": 3.399, "holes": 1.764}, "r2scan_gap_at_one_k_point_ev": 2.323, "largest_force_left_ev_angstrom": 0.053, "structure_from_learned_potential": {"lattice_angstrom": [[9.567, 5.524, 0.0], [-9.567, 5.524, 0.0], [0.0, 0.0, 46.56]], "sites_fractional": [["Ga", 0.9992, 0.5055, 0.5974], ["Ga", 0.1674, 0.8382, 0.5988], ["Ga", 0.992, 0.9933, 0.6045], ["Ga", 0.1616, 0.3371, 0.6046], ["Ga", 0.3292, 0.6658, 0.6019], ["Ga", 0.3331, 0.1705, 0.6025], ["Ga", 0.4942, 0.5057, 0.6055], ["Ga", 0.6666, 0.8329, 0.6028], ["Ga", 0.4983, 0.0053, 0.6037], ["Ga", 0.6611, 0.3336, 0.6026], ["Ga", 0.8288, 0.6646, 0.5994], ["Ga", 0.8348, 0.1704, 0.6018], ["N", 0.17, 0.6721, 0.5859], ["N", 0.3345, 0.0055, 0.5879], ["N", 0.1604, 0.1661, 0.592], ["N", 0.3259, 0.4987, 0.589], ["N", 0.4985, 0.836, 0.5913], ["N", 0.4969, 0.3405, 0.5893], ["N", 0.6594, 0.6651, 0.5879], ["N", 0.8317, 0.0015, 0.589], ["N", 0.6668, 0.1682, 0.5891], ["N", 0.8262, 0.4964, 0.5877], ["N", 0.9985, 0.8338, 0.5877], ["N", 0.9997, 0.337, 0.588], ["Ga", 0.1682, 0.6677, 0.5452], ["Ga", 0.3344, 0.0013, 0.5464], ["Ga", 0.1655, 0.1664, 0.5481], ["Ga", 0.3325, 0.4994, 0.5472], ["Ga", 0.5001, 0.834, 0.5477], ["Ga", 0.4998, 0.3353, 0.5474], ["Ga", 0.6642, 0.6657, 0.5467], ["Ga", 0.8333, 0.9998, 0.5472], ["Ga", 0.6669, 0.1669, 0.5471], ["Ga", 0.8313, 0.499, 0.546], ["Ga", 0.9998, 0.8339, 0.5462], ["Ga", 0.0006, 0.3331, 0.5464], ["N", 0.0, 0.5, 0.5331], ["N", 0.1667, 0.8333, 0.5331], ["N", 0.0, 0.0, 0.5331], ["N", 0.1667, 0.3333, 0.5331], ["N", 0.3333, 0.6667, 0.5331], ["N", 0.3333, 0.1667, 0.5331], ["N", 0.5, 0.5, 0.5331], ["N", 0.6667, 0.8333, 0.5331], ["N", 0.5, 0.0, 0.5331], ["N", 0.6667, 0.3333, 0.5331], ["N", 0.8333, 0.6667, 0.5331], ["N", 0.8333, 0.1667, 0.5331], ["Ga", 0.0, 0.5, 0.4911], ["Ga", 0.1667, 0.8333, 0.4911], ["Ga", 0.0, 0.0, 0.4911], ["Ga", 0.1667, 0.3333, 0.4911], ["Ga", 0.3333, 0.6667, 0.4911], ["Ga", 0.3333, 0.1667, 0.4911], ["Ga", 0.5, 0.5, 0.4911], ["Ga", 0.6667, 0.8333, 0.4911], ["Ga", 0.5, 0.0, 0.4911], ["Ga", 0.6667, 0.3333, 0.4911], ["Ga", 0.8333, 0.6667, 0.4911], ["Ga", 0.8333, 0.1667, 0.4911], ["N", 0.1667, 0.6667, 0.4773], ["N", 0.3333, 1.0, 0.4773], ["N", 0.1667, 0.1667, 0.4773], ["N", 0.3333, 0.5, 0.4773], ["N", 0.5, 0.8333, 0.4773], ["N", 0.5, 0.3333, 0.4773], ["N", 0.6667, 0.6667, 0.4773], ["N", 0.8333, 1.0, 0.4773], ["N", 0.6667, 0.1667, 0.4773], ["N", 0.8333, 0.5, 0.4773], ["N", 0.0, 0.8333, 0.4773], ["N", 1.0, 0.3333, 0.4773], ["Ga", 0.1667, 0.6667, 0.4353], ["Ga", 0.3333, 1.0, 0.4353], ["Ga", 0.1667, 0.1667, 0.4353], ["Ga", 0.3333, 0.5, 0.4353], ["Ga", 0.5, 0.8333, 0.4353], ["Ga", 0.5, 0.3333, 0.4353], ["Ga", 0.6667, 0.6667, 0.4353], ["Ga", 0.8333, 1.0, 0.4353], ["Ga", 0.6667, 0.1667, 0.4353], ["Ga", 0.8333, 0.5, 0.4353], ["Ga", 0.0, 0.8333, 0.4353], ["Ga", 1.0, 0.3333, 0.4353], ["N", 0.0, 0.5, 0.4215], ["N", 0.1667, 0.8333, 0.4215], ["N", 0.0, 0.0, 0.4215], ["N", 0.1667, 0.3333, 0.4215], ["N", 0.3333, 0.6667, 0.4215], ["N", 0.3333, 0.1667, 0.4215], ["N", 0.5, 0.5, 0.4215], ["N", 0.6667, 0.8333, 0.4215], ["N", 0.5, 0.0, 0.4215], ["N", 0.6667, 0.3333, 0.4215], ["N", 0.8333, 0.6667, 0.4215], ["N", 0.8333, 0.1667, 0.4215], ["Ga", 0.0, 0.5, 0.3795], ["Ga", 0.1667, 0.8333, 0.3795], ["Ga", 0.0, 0.0, 0.3795], ["Ga", 0.1667, 0.3333, 0.3795], ["Ga", 0.3333, 0.6667, 0.3795], ["Ga", 0.3333, 0.1667, 0.3795], ["Ga", 0.5, 0.5, 0.3795], ["Ga", 0.6667, 0.8333, 0.3795], ["Ga", 0.5, 0.0, 0.3795], ["Ga", 0.6667, 0.3333, 0.3795], ["Ga", 0.8333, 0.6667, 0.3795], ["Ga", 0.8333, 0.1667, 0.3795], ["N", 0.1667, 0.6667, 0.3657], ["N", 0.3333, 1.0, 0.3657], ["N", 0.1667, 0.1667, 0.3657], ["N", 0.3333, 0.5, 0.3657], ["N", 0.5, 0.8333, 0.3657], ["N", 0.5, 0.3333, 0.3657], ["N", 0.6667, 0.6667, 0.3657], ["N", 0.8333, 1.0, 0.3657], ["N", 0.6667, 0.1667, 0.3657], ["N", 0.8333, 0.5, 0.3657], ["N", 0.0, 0.8333, 0.3657], ["N", 1.0, 0.3333, 0.3657], ["H", 0.3333, 1.0, 0.3438], ["H", 0.1667, 0.1667, 0.3438], ["H", 0.3333, 0.5, 0.3438], ["H", 0.5, 0.8333, 0.3438], ["H", 0.6667, 0.6667, 0.3438], ["H", 0.6667, 0.1667, 0.3438], ["H", 0.8333, 0.5, 0.3438], ["H", 0.0, 0.8333, 0.3438], ["H", 1.0, 0.3333, 0.3438], ["Ga", 0.997, 0.5014, 0.0005], ["Ga", 0.1758, 0.831, 0.999], ["Ga", 0.0019, 0.0003, 0.9982], ["Ga", 0.1658, 0.3304, 0.0028], ["Ga", 0.3291, 0.6594, 0.0012], ["Ga", 0.3334, 0.1662, 0.0016], ["Ga", 0.4974, 0.4977, 0.0029], ["Ga", 0.667, 0.8347, 0.9998], ["Ga", 0.5018, 0.0027, 0.9979], ["Ga", 0.6669, 0.3344, 0.0009], ["Ga", 0.833, 0.6648, 0.9998], ["Ga", 0.8333, 0.1654, 0.9987], ["N", 0.1666, 0.6627, 0.0151], ["N", 0.3368, 0.9995, 0.014], ["N", 0.1641, 0.1628, 0.0143], ["N", 0.3308, 0.4968, 0.0159], ["N", 0.4973, 0.8317, 0.0118], ["N", 0.5006, 0.3335, 0.0151], ["N", 0.6662, 0.6676, 0.0136], ["N", 0.8351, 0.0001, 0.0134], ["N", 0.6692, 0.1673, 0.0134], ["N", 0.8309, 0.5004, 0.0146], ["N", 0.0047, 0.833, 0.0114], ["N", 0.9981, 0.3326, 0.013], ["Ga", 0.1666, 0.6663, 0.0561], ["Ga", 0.3341, 0.9993, 0.0555], ["Ga", 0.166, 0.1653, 0.056], ["Ga", 0.333, 0.4999, 0.057], ["Ga", 0.4997, 0.8337, 0.055], ["Ga", 0.5003, 0.3331, 0.0564], ["Ga", 0.6672, 0.6673, 0.0557], ["Ga", 0.8342, 0.0006, 0.0553], ["Ga", 0.6671, 0.1665, 0.0553], ["Ga", 0.833, 0.5002, 0.056], ["Ga", 0.0013, 0.8337, 0.0546], ["Ga", 0.999, 0.3332, 0.0555], ["N", 0.0, 0.5, 0.0695], ["N", 0.1667, 0.8333, 0.0695], ["N", 0.0, 0.0, 0.0695], ["N", 0.1667, 0.3333, 0.0695], ["N", 0.3333, 0.6667, 0.0695], ["N", 0.3333, 0.1667, 0.0695], ["N", 0.5, 0.5, 0.0695], ["N", 0.6667, 0.8333, 0.0695], ["N", 0.5, 0.0, 0.0695], ["N", 0.6667, 0.3333, 0.0695], ["N", 0.8333, 0.6667, 0.0695], ["N", 0.8333, 0.1667, 0.0695], ["Ga", 0.0, 0.5, 0.1116], ["Ga", 0.1667, 0.8333, 0.1116], ["Ga", 0.0, 0.0, 0.1116], ["Ga", 0.1667, 0.3333, 0.1116], ["Ga", 0.3333, 0.6667, 0.1116], ["Ga", 0.3333, 0.1667, 0.1116], ["Ga", 0.5, 0.5, 0.1116], ["Ga", 0.6667, 0.8333, 0.1116], ["Ga", 0.5, 0.0, 0.1116], ["Ga", 0.6667, 0.3333, 0.1116], ["Ga", 0.8333, 0.6667, 0.1116], ["Ga", 0.8333, 0.1667, 0.1116], ["N", 0.1667, 0.6667, 0.1253], ["N", 0.3333, 1.0, 0.1253], ["N", 0.1667, 0.1667, 0.1253], ["N", 0.3333, 0.5, 0.1253], ["N", 0.5, 0.8333, 0.1253], ["N", 0.5, 0.3333, 0.1253], ["N", 0.6667, 0.6667, 0.1253], ["N", 0.8333, 1.0, 0.1253], ["N", 0.6667, 0.1667, 0.1253], ["N", 0.8333, 0.5, 0.1253], ["N", 0.0, 0.8333, 0.1253], ["N", 1.0, 0.3333, 0.1253], ["Ga", 0.1667, 0.6667, 0.1673], ["Ga", 0.3333, 1.0, 0.1673], ["Ga", 0.1667, 0.1667, 0.1673], ["Ga", 0.3333, 0.5, 0.1673], ["Ga", 0.5, 0.8333, 0.1673], ["Ga", 0.5, 0.3333, 0.1673], ["Ga", 0.6667, 0.6667, 0.1673], ["Ga", 0.8333, 1.0, 0.1673], ["Ga", 0.6667, 0.1667, 0.1673], ["Ga", 0.8333, 0.5, 0.1673], ["Ga", 0.0, 0.8333, 0.1673], ["Ga", 1.0, 0.3333, 0.1673], ["N", 0.0, 0.5, 0.1811], ["N", 0.1667, 0.8333, 0.1811], ["N", 0.0, 0.0, 0.1811], ["N", 0.1667, 0.3333, 0.1811], ["N", 0.3333, 0.6667, 0.1811], ["N", 0.3333, 0.1667, 0.1811], ["N", 0.5, 0.5, 0.1811], ["N", 0.6667, 0.8333, 0.1811], ["N", 0.5, 0.0, 0.1811], ["N", 0.6667, 0.3333, 0.1811], ["N", 0.8333, 0.6667, 0.1811], ["N", 0.8333, 0.1667, 0.1811], ["Ga", 0.0, 0.5, 0.2231], ["Ga", 0.1667, 0.8333, 0.2231], ["Ga", 0.0, 0.0, 0.2231], ["Ga", 0.1667, 0.3333, 0.2231], ["Ga", 0.3333, 0.6667, 0.2231], ["Ga", 0.3333, 0.1667, 0.2231], ["Ga", 0.5, 0.5, 0.2231], ["Ga", 0.6667, 0.8333, 0.2231], ["Ga", 0.5, 0.0, 0.2231], ["Ga", 0.6667, 0.3333, 0.2231], ["Ga", 0.8333, 0.6667, 0.2231], ["Ga", 0.8333, 0.1667, 0.2231], ["N", 0.1667, 0.6667, 0.2369], ["N", 0.3333, 1.0, 0.2369], ["N", 0.1667, 0.1667, 0.2369], ["N", 0.3333, 0.5, 0.2369], ["N", 0.5, 0.8333, 0.2369], ["N", 0.5, 0.3333, 0.2369], ["N", 0.6667, 0.6667, 0.2369], ["N", 0.8333, 1.0, 0.2369], ["N", 0.6667, 0.1667, 0.2369], ["N", 0.8333, 0.5, 0.2369], ["N", 0.0, 0.8333, 0.2369], ["N", 1.0, 0.3333, 0.2369], ["H", 0.3333, 1.0, 0.2588], ["H", 0.1667, 0.1667, 0.2588], ["H", 0.3333, 0.5, 0.2588], ["H", 0.5, 0.8333, 0.2588], ["H", 0.6667, 0.6667, 0.2588], ["H", 0.6667, 0.1667, 0.2588], ["H", 0.8333, 0.5, 0.2588], ["H", 0.0, 0.8333, 0.2588], ["H", 1.0, 0.3333, 0.2588], ["O", 0.9934, 0.5358, 0.9627], ["P", 0.524, 0.0175, 0.8078], ["P", 0.0459, 0.5098, 0.6961], ["O", 0.265, 0.0986, 0.8626], ["O", 0.6478, 0.4487, 0.7107], ["O", 0.3637, 0.1696, 0.6413], ["Hf", 0.8176, 0.8341, 0.9369], ["O", 0.0193, 0.8288, 0.7133], ["O", 0.0175, 0.5686, 0.6345], ["O", 0.2778, 0.4076, 0.7901], ["O", 0.0567, 0.9171, 0.8922], ["O", 0.962, 0.3883, 0.6738], ["O", 0.3, 0.6883, 0.9055], ["Hf", 0.8177, 0.636, 0.7146], ["O", 0.8586, 0.4074, 0.7678], ["O", 0.5587, 0.8339, 0.9126], ["O", 0.8001, 0.765, 0.6836], ["O", 0.5482, 0.3599, 0.9146], ["Hf", 0.486, 0.1864, 0.9376], ["O", 0.99, 0.0054, 0.9576], ["O", 0.9959, 0.0048, 0.7435], ["P", 0.1104, 0.9636, 0.7291], ["O", 0.8752, 0.6381, 0.7568], ["Hf", 0.1594, 0.648, 0.939], ["O", 0.9843, 0.4377, 0.871], ["O", 0.6859, 0.4826, 0.8562], ["O", 0.122, 0.6637, 0.6804], ["O", 0.5216, 0.7093, 0.7646], ["O", 0.8281, 0.8804, 0.7848], ["P", 0.07, 0.782, 0.8835], ["O", 0.1894, 0.8274, 0.6387], ["O", 0.0532, 0.4065, 0.9212], ["Hf", 0.8566, 0.4873, 0.8456], ["O", 0.3794, 0.9677, 0.7949], ["O", 0.2142, 0.8391, 0.871], ["O", 0.9572, 0.6953, 0.8624], ["O", 0.2929, 0.6252, 0.8149], ["O", 0.7323, 0.8016, 0.8426], ["O", 0.1755, 0.9365, 0.7557], ["Hf", 0.0045, 0.1819, 0.9318], ["O", 0.0009, 0.1842, 0.6865], ["O", 0.9422, 0.5231, 0.7141], ["Hf", 0.6755, 0.0296, 0.9288], ["O", 0.5022, 0.0438, 0.6428], ["O", 0.4915, 0.1796, 0.6861], ["O", 0.9074, 0.5818, 0.807], ["O", 0.5572, 0.0918, 0.9045], ["O", 0.8017, 0.3042, 0.8284], ["O", 0.2779, 0.6552, 0.6425], ["P", 0.4409, 0.75, 0.8906], ["O", 0.6286, 0.3064, 0.6417], ["P", 0.1529, 0.6816, 0.648], ["P", 0.4967, 0.1744, 0.6537], ["P", 0.9934, 0.2651, 0.6627], ["O", 0.5244, 0.0855, 0.8369], ["O", 0.4505, 0.5301, 0.6421], ["O", 0.6835, 0.8583, 0.96], ["O", 0.3839, 0.2439, 0.8128], ["O", 0.2343, 0.8123, 0.963], ["O", 0.2976, 0.5882, 0.9612], ["O", 0.1712, 0.4981, 0.7047], ["O", 0.5465, 0.0463, 0.9588], ["O", 0.4575, 0.4874, 0.9638], ["Hf", 0.726, 0.4986, 0.9299], ["O", 0.4685, 0.4769, 0.7462], ["O", 0.4667, 0.6427, 0.7098], ["O", 0.0473, 0.7046, 0.9119], ["P", 0.816, 0.8008, 0.6523], ["Hf", 0.4486, 0.2946, 0.7158], ["P", 0.2134, 0.4835, 0.8038], ["Hf", 0.285, 0.0817, 0.7866], ["P", 0.9587, 0.0167, 0.7755], ["O", 0.1394, 0.3535, 0.6455], ["O", 0.1853, 0.328, 0.9617], ["Hf", 0.412, 0.0141, 0.8727], ["O", 0.3481, 0.3594, 0.6926], ["O", 0.0584, 0.4027, 0.8049], ["Hf", 0.3439, 0.5134, 0.6769], ["O", 0.8124, 0.6712, 0.638], ["O", 0.343, 0.1656, 0.9633], ["O", 0.5544, 0.8979, 0.8122], ["O", 0.8763, 0.1896, 0.6405], ["O", 0.9535, 0.9339, 0.6427], ["O", 0.3062, 0.0579, 0.9104], ["O", 0.6581, 0.3458, 0.9614], ["P", 0.323, 0.4648, 0.9489], ["O", 0.8072, 0.666, 0.9601], ["O", 0.4684, 0.6424, 0.8759], ["P", 0.1963, 0.0715, 0.8917], ["P", 0.9317, 0.3714, 0.9003], ["O", 0.5478, 0.5773, 0.8174], ["Hf", 0.6403, 0.6321, 0.8641], ["P", 0.8287, 0.5231, 0.7785], ["O", 0.8459, 0.1617, 0.9583], ["P", 0.5366, 0.6351, 0.738], ["O", 0.6931, 0.6971, 0.7339], ["O", 0.4528, 0.8576, 0.8682], ["O", 0.3249, 0.4548, 0.9177], ["O", 0.7331, 0.6712, 0.9063], ["O", 0.2187, 0.088, 0.7129], ["O", 0.638, 0.1208, 0.7874], ["Hf", 0.8458, 0.2565, 0.7922], ["O", 0.0865, 0.055, 0.7942], ["O", 0.8447, 0.9994, 0.9145], ["O", 0.6713, 0.4505, 0.7843], ["O", 0.1434, 0.1631, 0.9037], ["Hf", 0.4737, 0.409, 0.7897], ["O", 0.8313, 0.4239, 0.9091], ["O", 0.853, 0.2098, 0.9019], ["Hf", 0.6382, 0.7782, 0.8043], ["O", 0.9193, 0.1318, 0.777], ["O", 0.6936, 0.8206, 0.6416], ["O", 0.4019, 0.2289, 0.7582]]}, "structure_after_r2scan": {"lattice_angstrom": [[9.567, 5.524, 0.0], [-9.567, 5.524, 0.0], [0.0, 0.0, 46.56]], "sites_fractional": [["Ga", 0.0006, 0.5054, 0.5976], ["Ga", 0.169, 0.8381, 0.5991], ["Ga", 0.9939, 0.9932, 0.6045], ["Ga", 0.1638, 0.3371, 0.6046], ["Ga", 0.3311, 0.6655, 0.6018], ["Ga", 0.335, 0.1702, 0.6029], ["Ga", 0.4961, 0.5055, 0.6054], ["Ga", 0.6685, 0.8326, 0.6032], ["Ga", 0.5002, 0.0048, 0.6037], ["Ga", 0.6626, 0.333, 0.6027], ["Ga", 0.8304, 0.6646, 0.5996], ["Ga", 0.8369, 0.1703, 0.6022], ["N", 0.1714, 0.6721, 0.5859], ["N", 0.336, 0.0052, 0.588], ["N", 0.1624, 0.166, 0.5921], ["N", 0.3276, 0.4987, 0.589], ["N", 0.5005, 0.8357, 0.5913], ["N", 0.4984, 0.34, 0.5893], ["N", 0.6615, 0.6653, 0.5879], ["N", 0.8334, 0.0015, 0.5891], ["N", 0.6689, 0.168, 0.5891], ["N", 0.8278, 0.4966, 0.5879], ["N", 0.0002, 0.8337, 0.5877], ["N", 0.0015, 0.3372, 0.5882], ["Ga", 0.1683, 0.6679, 0.5453], ["Ga", 0.3345, 0.0013, 0.5465], ["Ga", 0.1658, 0.1664, 0.5482], ["Ga", 0.3327, 0.4993, 0.5472], ["Ga", 0.5004, 0.8341, 0.5477], ["Ga", 0.5, 0.3353, 0.5475], ["Ga", 0.6645, 0.6658, 0.5468], ["Ga", 0.8334, 0.9999, 0.5473], ["Ga", 0.6672, 0.1669, 0.5472], ["Ga", 0.8314, 0.499, 0.5461], ["Ga", 0.0, 0.8339, 0.5463], ["Ga", 0.0008, 0.3331, 0.5465], ["N", 0.0, 0.5, 0.5331], ["N", 0.1667, 0.8333, 0.5331], ["N", 0.0, 0.0, 0.5331], ["N", 0.1667, 0.3333, 0.5331], ["N", 0.3333, 0.6667, 0.5331], ["N", 0.3333, 0.1667, 0.5331], ["N", 0.5, 0.5, 0.5331], ["N", 0.6667, 0.8333, 0.5331], ["N", 0.5, 0.0, 0.5331], ["N", 0.6667, 0.3333, 0.5331], ["N", 0.8333, 0.6667, 0.5331], ["N", 0.8333, 0.1667, 0.5331], ["Ga", 0.0, 0.5, 0.4911], ["Ga", 0.1667, 0.8333, 0.4911], ["Ga", 0.0, 0.0, 0.4911], ["Ga", 0.1667, 0.3333, 0.4911], ["Ga", 0.3333, 0.6667, 0.4911], ["Ga", 0.3333, 0.1667, 0.4911], ["Ga", 0.5, 0.5, 0.4911], ["Ga", 0.6667, 0.8333, 0.4911], ["Ga", 0.5, 0.0, 0.4911], ["Ga", 0.6667, 0.3333, 0.4911], ["Ga", 0.8333, 0.6667, 0.4911], ["Ga", 0.8333, 0.1667, 0.4911], ["N", 0.1667, 0.6667, 0.4773], ["N", 0.3333, 1.0, 0.4773], ["N", 0.1667, 0.1667, 0.4773], ["N", 0.3333, 0.5, 0.4773], ["N", 0.5, 0.8333, 0.4773], ["N", 0.5, 0.3333, 0.4773], ["N", 0.6667, 0.6667, 0.4773], ["N", 0.8333, 1.0, 0.4773], ["N", 0.6667, 0.1667, 0.4773], ["N", 0.8333, 0.5, 0.4773], ["N", 0.0, 0.8333, 0.4773], ["N", 1.0, 0.3333, 0.4773], ["Ga", 0.1667, 0.6667, 0.4353], ["Ga", 0.3333, 1.0, 0.4353], ["Ga", 0.1667, 0.1667, 0.4353], ["Ga", 0.3333, 0.5, 0.4353], ["Ga", 0.5, 0.8333, 0.4353], ["Ga", 0.5, 0.3333, 0.4353], ["Ga", 0.6667, 0.6667, 0.4353], ["Ga", 0.8333, 1.0, 0.4353], ["Ga", 0.6667, 0.1667, 0.4353], ["Ga", 0.8333, 0.5, 0.4353], ["Ga", 0.0, 0.8333, 0.4353], ["Ga", 1.0, 0.3333, 0.4353], ["N", 0.0, 0.5, 0.4215], ["N", 0.1667, 0.8333, 0.4215], ["N", 0.0, 0.0, 0.4215], ["N", 0.1667, 0.3333, 0.4215], ["N", 0.3333, 0.6667, 0.4215], ["N", 0.3333, 0.1667, 0.4215], ["N", 0.5, 0.5, 0.4215], ["N", 0.6667, 0.8333, 0.4215], ["N", 0.5, 0.0, 0.4215], ["N", 0.6667, 0.3333, 0.4215], ["N", 0.8333, 0.6667, 0.4215], ["N", 0.8333, 0.1667, 0.4215], ["Ga", 0.0, 0.5, 0.3795], ["Ga", 0.1667, 0.8333, 0.3795], ["Ga", 0.0, 0.0, 0.3795], ["Ga", 0.1667, 0.3333, 0.3795], ["Ga", 0.3333, 0.6667, 0.3795], ["Ga", 0.3333, 0.1667, 0.3795], ["Ga", 0.5, 0.5, 0.3795], ["Ga", 0.6667, 0.8333, 0.3795], ["Ga", 0.5, 0.0, 0.3795], ["Ga", 0.6667, 0.3333, 0.3795], ["Ga", 0.8333, 0.6667, 0.3795], ["Ga", 0.8333, 0.1667, 0.3795], ["N", 0.1667, 0.6667, 0.3657], ["N", 0.3333, 1.0, 0.3657], ["N", 0.1667, 0.1667, 0.3657], ["N", 0.3333, 0.5, 0.3657], ["N", 0.5, 0.8333, 0.3657], ["N", 0.5, 0.3333, 0.3657], ["N", 0.6667, 0.6667, 0.3657], ["N", 0.8333, 1.0, 0.3657], ["N", 0.6667, 0.1667, 0.3657], ["N", 0.8333, 0.5, 0.3657], ["N", 0.0, 0.8333, 0.3657], ["N", 1.0, 0.3333, 0.3657], ["H", 0.3333, 1.0, 0.3438], ["H", 0.1667, 0.1667, 0.3438], ["H", 0.3333, 0.5, 0.3438], ["H", 0.5, 0.8333, 0.3438], ["H", 0.6667, 0.6667, 0.3438], ["H", 0.6667, 0.1667, 0.3438], ["H", 0.8333, 0.5, 0.3438], ["H", 0.0, 0.8333, 0.3438], ["H", 1.0, 0.3333, 0.3438], ["Ga", 0.9991, 0.5013, 0.0006], ["Ga", 0.1777, 0.8304, 0.9989], ["Ga", 0.0022, 0.9985, 0.998], ["Ga", 0.1674, 0.3301, 0.0029], ["Ga", 0.3304, 0.6592, 0.0013], ["Ga", 0.3338, 0.165, 0.0016], ["Ga", 0.4989, 0.4973, 0.0028], ["Ga", 0.6685, 0.8344, 0.9999], ["Ga", 0.503, 0.0017, 0.9982], ["Ga", 0.6672, 0.3334, 0.001], ["Ga", 0.834, 0.6641, 0.9995], ["Ga", 0.835, 0.1648, 0.999], ["N", 0.1685, 0.6626, 0.0153], ["N", 0.3382, 0.9991, 0.0141], ["N", 0.1645, 0.1619, 0.0143], ["N", 0.3326, 0.4966, 0.0159], ["N", 0.4987, 0.8312, 0.012], ["N", 0.501, 0.3328, 0.0151], ["N", 0.6675, 0.6671, 0.0136], ["N", 0.8363, 0.9993, 0.0136], ["N", 0.6706, 0.167, 0.0135], ["N", 0.8321, 0.4998, 0.0144], ["N", 0.0058, 0.8319, 0.0114], ["N", 1.0, 0.3324, 0.0132], ["Ga", 0.1668, 0.6664, 0.0562], ["Ga", 0.3342, 0.9993, 0.0555], ["Ga", 0.1659, 0.1651, 0.056], ["Ga", 0.3331, 0.4999, 0.057], ["Ga", 0.4998, 0.8336, 0.055], ["Ga", 0.5003, 0.3331, 0.0563], ["Ga", 0.6673, 0.6673, 0.0556], ["Ga", 0.8344, 0.0005, 0.0553], ["Ga", 0.6673, 0.1666, 0.0553], ["Ga", 0.833, 0.5002, 0.0559], ["Ga", 0.0014, 0.8335, 0.0545], ["Ga", 0.9992, 0.3332, 0.0555], ["N", 0.0, 0.5, 0.0695], ["N", 0.1667, 0.8333, 0.0695], ["N", 0.0, 0.0, 0.0695], ["N", 0.1667, 0.3333, 0.0695], ["N", 0.3333, 0.6667, 0.0695], ["N", 0.3333, 0.1667, 0.0695], ["N", 0.5, 0.5, 0.0695], ["N", 0.6667, 0.8333, 0.0695], ["N", 0.5, 0.0, 0.0695], ["N", 0.6667, 0.3333, 0.0695], ["N", 0.8333, 0.6667, 0.0695], ["N", 0.8333, 0.1667, 0.0695], ["Ga", 0.0, 0.5, 0.1116], ["Ga", 0.1667, 0.8333, 0.1116], ["Ga", 0.0, 0.0, 0.1116], ["Ga", 0.1667, 0.3333, 0.1116], ["Ga", 0.3333, 0.6667, 0.1116], ["Ga", 0.3333, 0.1667, 0.1116], ["Ga", 0.5, 0.5, 0.1116], ["Ga", 0.6667, 0.8333, 0.1116], ["Ga", 0.5, 0.0, 0.1116], ["Ga", 0.6667, 0.3333, 0.1116], ["Ga", 0.8333, 0.6667, 0.1116], ["Ga", 0.8333, 0.1667, 0.1116], ["N", 0.1667, 0.6667, 0.1253], ["N", 0.3333, 1.0, 0.1253], ["N", 0.1667, 0.1667, 0.1253], ["N", 0.3333, 0.5, 0.1253], ["N", 0.5, 0.8333, 0.1253], ["N", 0.5, 0.3333, 0.1253], ["N", 0.6667, 0.6667, 0.1253], ["N", 0.8333, 1.0, 0.1253], ["N", 0.6667, 0.1667, 0.1253], ["N", 0.8333, 0.5, 0.1253], ["N", 0.0, 0.8333, 0.1253], ["N", 1.0, 0.3333, 0.1253], ["Ga", 0.1667, 0.6667, 0.1673], ["Ga", 0.3333, 1.0, 0.1673], ["Ga", 0.1667, 0.1667, 0.1673], ["Ga", 0.3333, 0.5, 0.1673], ["Ga", 0.5, 0.8333, 0.1673], ["Ga", 0.5, 0.3333, 0.1673], ["Ga", 0.6667, 0.6667, 0.1673], ["Ga", 0.8333, 1.0, 0.1673], ["Ga", 0.6667, 0.1667, 0.1673], ["Ga", 0.8333, 0.5, 0.1673], ["Ga", 0.0, 0.8333, 0.1673], ["Ga", 1.0, 0.3333, 0.1673], ["N", 0.0, 0.5, 0.1811], ["N", 0.1667, 0.8333, 0.1811], ["N", 0.0, 0.0, 0.1811], ["N", 0.1667, 0.3333, 0.1811], ["N", 0.3333, 0.6667, 0.1811], ["N", 0.3333, 0.1667, 0.1811], ["N", 0.5, 0.5, 0.1811], ["N", 0.6667, 0.8333, 0.1811], ["N", 0.5, 0.0, 0.1811], ["N", 0.6667, 0.3333, 0.1811], ["N", 0.8333, 0.6667, 0.1811], ["N", 0.8333, 0.1667, 0.1811], ["Ga", 0.0, 0.5, 0.2231], ["Ga", 0.1667, 0.8333, 0.2231], ["Ga", 0.0, 0.0, 0.2231], ["Ga", 0.1667, 0.3333, 0.2231], ["Ga", 0.3333, 0.6667, 0.2231], ["Ga", 0.3333, 0.1667, 0.2231], ["Ga", 0.5, 0.5, 0.2231], ["Ga", 0.6667, 0.8333, 0.2231], ["Ga", 0.5, 0.0, 0.2231], ["Ga", 0.6667, 0.3333, 0.2231], ["Ga", 0.8333, 0.6667, 0.2231], ["Ga", 0.8333, 0.1667, 0.2231], ["N", 0.1667, 0.6667, 0.2369], ["N", 0.3333, 1.0, 0.2369], ["N", 0.1667, 0.1667, 0.2369], ["N", 0.3333, 0.5, 0.2369], ["N", 0.5, 0.8333, 0.2369], ["N", 0.5, 0.3333, 0.2369], ["N", 0.6667, 0.6667, 0.2369], ["N", 0.8333, 1.0, 0.2369], ["N", 0.6667, 0.1667, 0.2369], ["N", 0.8333, 0.5, 0.2369], ["N", 0.0, 0.8333, 0.2369], ["N", 1.0, 0.3333, 0.2369], ["H", 0.3333, 1.0, 0.2588], ["H", 0.1667, 0.1667, 0.2588], ["H", 0.3333, 0.5, 0.2588], ["H", 0.5, 0.8333, 0.2588], ["H", 0.6667, 0.6667, 0.2588], ["H", 0.6667, 0.1667, 0.2588], ["H", 0.8333, 0.5, 0.2588], ["H", 0.0, 0.8333, 0.2588], ["H", 1.0, 0.3333, 0.2588], ["O", 0.0029, 0.5376, 0.9629], ["P", 0.5405, 0.0178, 0.8079], ["P", 0.0532, 0.5093, 0.6961], ["O", 0.2796, 0.1069, 0.8632], ["O", 0.6564, 0.4484, 0.7109], ["O", 0.3673, 0.1685, 0.6416], ["Hf", 0.8128, 0.8285, 0.9361], ["O", 0.0283, 0.8298, 0.7129], ["O", 0.0212, 0.5671, 0.6348], ["O", 0.2874, 0.4078, 0.7904], ["O", 0.0639, 0.9173, 0.8896], ["O", 0.9679, 0.3876, 0.674], ["O", 0.3121, 0.6945, 0.9061], ["Hf", 0.8254, 0.6355, 0.7146], ["O", 0.8633, 0.4048, 0.7673], ["O", 0.5717, 0.8339, 0.912], ["O", 0.8061, 0.767, 0.6839], ["O", 0.545, 0.3498, 0.9139], ["Hf", 0.4844, 0.1795, 0.9379], ["O", 0.9896, 0.0006, 0.9577], ["O", 0.0079, 0.0029, 0.7445], ["P", 0.1212, 0.963, 0.7289], ["O", 0.8842, 0.6381, 0.7566], ["Hf", 0.166, 0.6499, 0.9387], ["O", 0.9837, 0.4347, 0.8723], ["O", 0.6924, 0.4745, 0.8569], ["O", 0.1287, 0.663, 0.6805], ["O", 0.5276, 0.7003, 0.7654], ["O", 0.8381, 0.8781, 0.7855], ["P", 0.0808, 0.7836, 0.8819], ["O", 0.1905, 0.8262, 0.6389], ["O", 0.0572, 0.4042, 0.9217], ["Hf", 0.8634, 0.4849, 0.8453], ["O", 0.3953, 0.9659, 0.795], ["O", 0.2237, 0.8412, 0.8686], ["O", 0.9655, 0.6911, 0.8618], ["O", 0.3106, 0.627, 0.8163], ["O", 0.7384, 0.7944, 0.8429], ["O", 0.1895, 0.9341, 0.7548], ["Hf", 0.0084, 0.1786, 0.9319], ["O", 0.0092, 0.1862, 0.6868], ["O", 0.9513, 0.5227, 0.7145], ["Hf", 0.6799, 0.0299, 0.9291], ["O", 0.5044, 0.0413, 0.6428], ["O", 0.4975, 0.1775, 0.6861], ["O", 0.9145, 0.5806, 0.8067], ["O", 0.56, 0.0886, 0.9048], ["O", 0.8171, 0.3032, 0.8279], ["O", 0.2823, 0.6563, 0.6422], ["P", 0.4505, 0.7515, 0.8905], ["O", 0.6321, 0.3046, 0.6418], ["P", 0.1568, 0.681, 0.6479], ["P", 0.5003, 0.1725, 0.6537], ["P", 1.0, 0.2651, 0.6628], ["O", 0.5394, 0.0865, 0.8367], ["O", 0.4562, 0.5307, 0.6422], ["O", 0.6844, 0.8566, 0.9603], ["O", 0.3925, 0.2385, 0.8126], ["O", 0.2403, 0.8119, 0.9634], ["O", 0.3022, 0.588, 0.9613], ["O", 0.1783, 0.4971, 0.7046], ["O", 0.55, 0.0448, 0.9593], ["O", 0.4616, 0.4864, 0.9635], ["Hf", 0.7185, 0.4933, 0.9296], ["O", 0.4739, 0.4705, 0.7458], ["O", 0.4726, 0.6399, 0.7104], ["O", 0.0633, 0.7124, 0.9109], ["P", 0.8205, 0.8014, 0.6525], ["Hf", 0.4565, 0.2926, 0.7159], ["P", 0.2277, 0.4892, 0.8035], ["Hf", 0.2976, 0.0758, 0.7862], ["P", 0.9715, 0.0131, 0.7766], ["O", 0.1455, 0.3546, 0.6455], ["O", 0.1896, 0.3273, 0.9621], ["Hf", 0.4218, 0.0161, 0.8722], ["O", 0.3579, 0.3586, 0.6921], ["O", 0.0726, 0.4153, 0.8029], ["Hf", 0.3504, 0.5108, 0.6772], ["O", 0.8168, 0.6717, 0.6383], ["O", 0.3417, 0.1605, 0.9634], ["O", 0.5711, 0.8986, 0.8127], ["O", 0.8829, 0.1884, 0.6407], ["O", 0.9573, 0.9346, 0.6427], ["O", 0.3069, 0.0482, 0.9107], ["O", 0.6545, 0.3429, 0.9616], ["P", 0.3259, 0.464, 0.9489], ["O", 0.8064, 0.664, 0.9599], ["O", 0.4737, 0.6413, 0.8757], ["P", 0.2036, 0.0705, 0.8916], ["P", 0.9332, 0.3709, 0.9018], ["O", 0.5545, 0.5709, 0.8182], ["Hf", 0.6389, 0.6214, 0.8629], ["P", 0.8361, 0.522, 0.7782], ["O", 0.8511, 0.1597, 0.9589], ["P", 0.5428, 0.6295, 0.7382], ["O", 0.6996, 0.6934, 0.7342], ["O", 0.4628, 0.8598, 0.8683], ["O", 0.3268, 0.4536, 0.9178], ["O", 0.7303, 0.6645, 0.9059], ["O", 0.2285, 0.0895, 0.7131], ["O", 0.6537, 0.1197, 0.7873], ["Hf", 0.8616, 0.2589, 0.7917], ["O", 0.098, 0.0446, 0.7951], ["O", 0.8497, 0.9995, 0.9147], ["O", 0.6791, 0.4522, 0.7841], ["O", 0.1489, 0.1592, 0.9044], ["Hf", 0.4794, 0.4036, 0.7896], ["O", 0.8386, 0.4278, 0.9119], ["O", 0.8521, 0.2093, 0.9033], ["Hf", 0.648, 0.7737, 0.8045], ["O", 0.9372, 0.1315, 0.779], ["O", 0.6975, 0.8205, 0.6419], ["O", 0.4136, 0.2251, 0.7583]]}, "definitions": "The barrier for holes is the channel's valence edge less the insulator's, and that for electrons is the insulator's conduction edge less the channel's. By our own rule, the glass's valence edge passes over one filled level for every 20 anions, which in oxides usually puts it 0.2 to 0.7 eV under the highest, and with nitrogen can put it further. Its conduction edge passes over up to as many empty levels that are spread over fewer than ten atoms.", "run_times": ["r²SCAN and HSE06 on the channel's crystal (4 atoms): 11 s on 16 vCPUs (Intel Xeon).", "melt, quench and vibrations of the glass with PET-MAD, 6 runs (104 atoms): 1,494 to 1,848 s each on 4 vCPUs (AMD EPYC).", "r²SCAN relaxation of the glass in the DFT code, 6 runs (104 atoms): 165 to 645 s each on 16 vCPUs (AMD EPYC, Intel Xeon).", "levels of the glass in the DFT code, once with HSE06 and twice with dielectric-dependent PBE0, 6 runs (104 atoms): 415 to 674 s each on 16 vCPUs (AMD EPYC, Intel Xeon).", "melt and quench of the insulator on the channel with PET-MAD, 10 runs (281 atoms): 1,276 to 2,698 s each on 16 vCPUs (AMD EPYC).", "r²SCAN relaxation of the stack in the DFT code, 10 runs (371 atoms): 486 to 1,045 s each on 16 vCPUs (AMD EPYC, Intel Xeon)."]}